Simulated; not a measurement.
{"series": "Core levels of the products of the adsorption of HF on hydroxylated crystalline oxides", "what_changes": "the oxide", "about": "These values are gathered from the members' own records, and the series may have further members that aren't given here. A pair of members is compared in the methods that have both. The methods disagree on it if two put it in opposite orders, each by more than any stated margin, and it's otherwise too close to tell if one is within that margin. Signs are counted likewise. A percentage is null where the mean size is within the margin. Agreement between methods doesn't show that they're right.", "quantities": [{"quantity": "F 1s binding energy from the clean face's vacuum level, in eV", "methods_and_checks": ["Plane-wave PAW DFT in VASP 6.6.1, as the difference of total energies with and without a core hole, corrected on a surface for the hole's periodic images. Each functional takes the same structure, which r²SCAN+rVV10 in our DFT code relaxed, mostly from a learned potential's proposal. Each element's binding energies are tied to one measured line, so the functionals' agreement on their size shows little, and it's their changes between members that test them. The runs have a frozen core, and on our test molecules r²SCAN's 2p shifts of Al, Si, P and S were on average 6 to 7% larger than all-electron PySCF's, by up to 0.6 eV, and some metals' were off by as large a share or more. A small shift whose initial- and final-state parts nearly cancel can be off by a larger one. A member with unlike atoms of an element gives the sort that its note names. Unless the quantity names an element, that atom can be of another element from one member to the next, as the one that binds comes first. Outside metals each face has its own zero, its vacuum level, so a change of binding energy between faces includes that of their potentials, and spectra wouldn't show it as it stands. Members can differ in their site and coverage, and their own records have the known errors."], "members": [{"member": "hydroxylated MgO(111), with 13.1 bridging OH per nm²", "note": "1s of F, bonded to 3 Mg of the surface; its sort is unchecked against measurements", "r²SCAN": 688.21, "HSE06": 688.01, "PBEsol": 688.17}, {"member": "hydroxylated anatase TiO₂(001), with 4.7 terminal OH per nm²", "note": "1s of F, bonded to 2 Ti of the surface; its sort is unchecked against measurements", "r²SCAN": 689.22, "HSE06": 689.23, "PBEsol": 689.12}, {"member": "hydroxylated wurtzite ZnO(0001), with 5.6 bridging OH per nm²", "note": "1s of F, bonded to Zn of the surface; its own record has a doubt; its sort is unchecked against measurements", "r²SCAN": 686.86, "HSE06": 686.73, "PBEsol": 686.95}, {"member": "hydroxylated β-Ga₂O₃(010), with 5.8 terminal OH and 5.8 bridging OH per nm²", "note": "1s of F, bonded to Ga of the surface; its sort is unchecked against measurements", "r²SCAN": 689.39, "HSE06": 689.34, "PBEsol": 689.35}, {"member": "hydroxylated monoclinic ZrO₂(-111), with 4.5 bridging OH per nm²", "note": "1s of F, bonded to Zr of the surface; its sort is unchecked against measurements", "r²SCAN": 688.84, "HSE06": 688.76, "PBEsol": 688.88}, {"member": "hydroxylated bixbyite In₂O₃(111), with 3.4 bridging OH per nm²", "note": "1s of F, bonded to In of the surface; its sort is unchecked against measurements", "r²SCAN": 687.82, "HSE06": 687.71, "PBEsol": 687.86}, {"member": "hydroxylated hexagonal La₂O₃(0001), with 10.0 OH per nm²", "note": "1s of F, bonded to La of the surface; its own record has a doubt; its sort is unchecked against measurements. Its energy was slow to settle, as La₂O₃'s is without a hole too.", "r²SCAN": 687.21, "HSE06": 687.11, "PBEsol": 687.32}, {"member": "hydroxylated monoclinic HfO₂(-111), with 2.3 terminal OH and 2.3 bridging OH per nm²", "note": "1s of F, bonded to Hf of the surface; its sort is unchecked against measurements", "r²SCAN": 689.46, "HSE06": 689.39, "PBEsol": 689.49}], "agreement": {"margin": 0.1, "all methods": {"on_each_member's_sign": {"agree": 8, "disagree": 0}, "on_each_pair's_order": {"agree": 27, "disagree": 0, "too_close_to_tell": 1}}, "HSE06 against r²SCAN": {"on_each_member's_sign": {"agree": 8, "disagree": 0}, "on_each_pair's_order": {"agree": 27, "disagree": 0, "too_close_to_tell": 1}, "mean_difference": -0.0913, "mean_absolute_difference_as_percent_of_the_mean_size": 0.0, "mean_absolute_difference_in_changes_between_members_as_percent_of_their_mean_size": 5.9}, "PBEsol against r²SCAN": {"on_each_member's_sign": {"agree": 8, "disagree": 0}, "on_each_pair's_order": {"agree": 27, "disagree": 0, "too_close_to_tell": 1}, "mean_difference": 0.0162, "mean_absolute_difference_as_percent_of_the_mean_size": 0.0, "mean_absolute_difference_in_changes_between_members_as_percent_of_their_mean_size": 7.0}}}, {"quantity": "shift from free HF's F bonded to H, in eV", "methods_and_checks": ["Plane-wave PAW DFT in VASP 6.6.1, as the difference of total energies with and without a core hole, corrected on a surface for the hole's periodic images. Each functional takes the same structure, which r²SCAN+rVV10 in our DFT code relaxed, mostly from a learned potential's proposal. Each element's binding energies are tied to one measured line, so the functionals' agreement on their size shows little, and it's their changes between members that test them. The runs have a frozen core, and on our test molecules r²SCAN's 2p shifts of Al, Si, P and S were on average 6 to 7% larger than all-electron PySCF's, by up to 0.6 eV, and some metals' were off by as large a share or more. A small shift whose initial- and final-state parts nearly cancel can be off by a larger one. A member with unlike atoms of an element gives the sort that its note names. Unless the quantity names an element, that atom can be of another element from one member to the next, as the one that binds comes first. Outside metals each face has its own zero, its vacuum level, so a change of binding energy between faces includes that of their potentials, and spectra wouldn't show it as it stands. Members can differ in their site and coverage, and their own records have the known errors."], "members": [{"member": "hydroxylated MgO(111), with 13.1 bridging OH per nm²", "note": "1s of F, bonded to 3 Mg of the surface; counted from free HF's F bonded to H; its sort is unchecked against measurements", "r²SCAN": -6.1, "HSE06": -6.3, "PBEsol": -6.14}, {"member": "hydroxylated anatase TiO₂(001), with 4.7 terminal OH per nm²", "note": "1s of F, bonded to 2 Ti of the surface; counted from free HF's F bonded to H; its sort is unchecked against measurements", "r²SCAN": -5.09, "HSE06": -5.08, "PBEsol": -5.19}, {"member": "hydroxylated wurtzite ZnO(0001), with 5.6 bridging OH per nm²", "note": "1s of F, bonded to Zn of the surface; counted from free HF's F bonded to H; its own record has a doubt; its sort is unchecked against measurements", "r²SCAN": -7.45, "HSE06": -7.58, "PBEsol": -7.36}, {"member": "hydroxylated β-Ga₂O₃(010), with 5.8 terminal OH and 5.8 bridging OH per nm²", "note": "1s of F, bonded to Ga of the surface; counted from free HF's F bonded to H; its sort is unchecked against measurements", "r²SCAN": -4.92, "HSE06": -4.97, "PBEsol": -4.96}, {"member": "hydroxylated monoclinic ZrO₂(-111), with 4.5 bridging OH per nm²", "note": "1s of F, bonded to Zr of the surface; counted from free HF's F bonded to H; its sort is unchecked against measurements", "r²SCAN": -5.47, "HSE06": -5.55, "PBEsol": -5.43}, {"member": "hydroxylated bixbyite In₂O₃(111), with 3.4 bridging OH per nm²", "note": "1s of F, bonded to In of the surface; counted from free HF's F bonded to H; its sort is unchecked against measurements", "r²SCAN": -6.49, "HSE06": -6.6, "PBEsol": -6.45}, {"member": "hydroxylated hexagonal La₂O₃(0001), with 10.0 OH per nm²", "note": "1s of F, bonded to La of the surface; counted from free HF's F bonded to H; its own record has a doubt; its sort is unchecked against measurements. Its energy was slow to settle, as La₂O₃'s is without a hole too.", "r²SCAN": -7.1, "HSE06": -7.2, "PBEsol": -6.99}, {"member": "hydroxylated monoclinic HfO₂(-111), with 2.3 terminal OH and 2.3 bridging OH per nm²", "note": "1s of F, bonded to Hf of the surface; counted from free HF's F bonded to H; its sort is unchecked against measurements", "r²SCAN": -4.84, "HSE06": -4.92, "PBEsol": -4.82}], "agreement": {"margin": 0.1, "all methods": {"on_each_member's_sign": {"agree": 8, "disagree": 0}, "on_each_pair's_order": {"agree": 27, "disagree": 0, "too_close_to_tell": 1}}, "HSE06 against r²SCAN": {"on_each_member's_sign": {"agree": 8, "disagree": 0}, "on_each_pair's_order": {"agree": 27, "disagree": 0, "too_close_to_tell": 1}, "mean_difference": -0.0925, "mean_absolute_difference_as_percent_of_the_mean_size": 1.6, "mean_absolute_difference_in_changes_between_members_as_percent_of_their_mean_size": 5.8}, "PBEsol against r²SCAN": {"on_each_member's_sign": {"agree": 8, "disagree": 0}, "on_each_pair's_order": {"agree": 27, "disagree": 0, "too_close_to_tell": 1}, "mean_difference": 0.015, "mean_absolute_difference_as_percent_of_the_mean_size": 1.0, "mean_absolute_difference_in_changes_between_members_as_percent_of_their_mean_size": 7.0}}}, {"quantity": "shift from the substrate's own line, of a surface atom that the species has changed, in eV", "methods_and_checks": ["Plane-wave PAW DFT in VASP 6.6.1, as the difference of total energies with and without a core hole, corrected on a surface for the hole's periodic images. Each functional takes the same structure, which r²SCAN+rVV10 in our DFT code relaxed, mostly from a learned potential's proposal. Each element's binding energies are tied to one measured line, so the functionals' agreement on their size shows little, and it's their changes between members that test them. The runs have a frozen core, and on our test molecules r²SCAN's 2p shifts of Al, Si, P and S were on average 6 to 7% larger than all-electron PySCF's, by up to 0.6 eV, and some metals' were off by as large a share or more. A small shift whose initial- and final-state parts nearly cancel can be off by a larger one. A member with unlike atoms of an element gives the sort that its note names. Unless the quantity names an element, that atom can be of another element from one member to the next, as the one that binds comes first. Outside metals each face has its own zero, its vacuum level, so a change of binding energy between faces includes that of their potentials, and spectra wouldn't show it as it stands. Members can differ in their site and coverage, and their own records have the known errors."], "members": [{"member": "hydroxylated MgO(111), with 13.1 bridging OH per nm²", "note": "2p3/2 of surface Mg bonded to 5 O, and to F of the species; its sort is unchecked against measurements", "r²SCAN": 0.3, "HSE06": 0.31, "PBEsol": 0.29}, {"member": "hydroxylated anatase TiO₂(001), with 4.7 terminal OH per nm²", "note": "2p3/2 of surface Ti bonded to 5 O, and to F of the species; the mean of 1 at -0.02 and 1 at 0.27 in r²SCAN; its sort is unchecked against measurements", "r²SCAN": 0.13, "HSE06": 0.08, "PBEsol": 0.13}, {"member": "hydroxylated wurtzite ZnO(0001), with 5.6 bridging OH per nm²", "note": "2p3/2 of surface Zn bonded to 3 O, and to F of the species; its own record has a doubt; its sort is unchecked against measurements. Its polar slab has a field that, by a PBEsol test of one ending, lowers the top's lines against the substrate's own by roughly 0.2 eV, which can be most of a shift.", "r²SCAN": 0.2, "HSE06": 0.27, "PBEsol": 0.15}, {"member": "hydroxylated β-Ga₂O₃(010), with 5.8 terminal OH and 5.8 bridging OH per nm²", "note": "2p3/2 of surface Ga bonded to 4 O, and to F of the species; its sort is unchecked against measurements", "r²SCAN": 0.35, "HSE06": 0.36, "PBEsol": 0.35}, {"member": "hydroxylated monoclinic ZrO₂(-111), with 4.5 bridging OH per nm²", "note": "3d5/2 of surface Zr bonded to 6 O, and to F of the species; its sort is unchecked against measurements", "r²SCAN": 0.16, "HSE06": 0.17, "PBEsol": 0.17}, {"member": "hydroxylated bixbyite In₂O₃(111), with 3.4 bridging OH per nm²", "note": "3d5/2 of surface In bonded to 5 O, and to F of the species; its sort is unchecked against measurements", "r²SCAN": 0.44, "HSE06": 0.46, "PBEsol": 0.41}, {"member": "hydroxylated hexagonal La₂O₃(0001), with 10.0 OH per nm²", "note": "1s of surface O bonded to 2 H and 2 La; its own record has a doubt; its sort is unchecked against measurements. Its energy was slow to settle, as La₂O₃'s is without a hole too.", "r²SCAN": 4.19, "HSE06": 4.25, "PBEsol": 3.84}, {"member": "hydroxylated monoclinic HfO₂(-111), with 2.3 terminal OH and 2.3 bridging OH per nm²", "note": "4f7/2 of surface Hf bonded to 6 O, and to F of the species; its sort is unchecked against measurements", "r²SCAN": 0.15, "HSE06": 0.16, "PBEsol": 0.14}], "agreement": {"margin": 0.1, "all methods": {"on_each_member's_sign": {"agree": 7, "disagree": 0, "too_close_to_tell": 1}, "on_each_pair's_order": {"agree": 18, "disagree": 0, "too_close_to_tell": 10}}, "HSE06 against r²SCAN": {"on_each_member's_sign": {"agree": 7, "disagree": 0, "too_close_to_tell": 1}, "on_each_pair's_order": {"agree": 18, "disagree": 0, "too_close_to_tell": 10}, "mean_difference": 0.0175, "mean_absolute_difference_as_percent_of_the_mean_size": 4.1, "mean_absolute_difference_in_changes_between_members_as_percent_of_their_mean_size": 3.7}, "PBEsol against r²SCAN": {"on_each_member's_sign": {"agree": 8, "disagree": 0}, "on_each_pair's_order": {"agree": 19, "disagree": 0, "too_close_to_tell": 9}, "mean_difference": -0.055, "mean_absolute_difference_as_percent_of_the_mean_size": 7.8, "mean_absolute_difference_in_changes_between_members_as_percent_of_their_mean_size": 9.4}}}]}